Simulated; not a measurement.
{"formula": "Li2Mo4O13", "space_group": "P-1", "property": "electric field gradients and quadrupole couplings", "method": {"name": "r²SCAN", "program": "dft", "known_error": "In our tests on 74 crystals, 83 quadrupole couplings of various elements lay typically 10% from the measured ones, and within 25% four times in five, though small ones can be far off."}, "notes": ["The gradients are for atoms at rest. Vzz is the tensor's principal value of largest size. A coupling is the size of eQVzz/h, for the isotope's tabulated quadrupole moment Q (Stone, IAEA, INDC(NDS)-0833, 2021). A site's number counts its element's sites in the structure's order.", "The remaining notes are on the crystal's structure and ground state.", "The gap in r²SCAN is typically 20 to 30% too narrow, by our tests."], "caution": "Some of these results are doubtful; see the notes after them.", "structure": {"cell": {"a": 8.239, "b": 8.572, "c": 11.46, "alpha": 96, "beta": 109.55, "gamma": 95.28}, "sites": [["Li", "2i", 0.1964, 0.4854, 0.0001], ["Li", "2i", 0.282, 0.1201, 0.625], ["Li", "2i", 0.3227, 0.9192, 0.3694], ["Mo", "2i", 0.0092, 0.4185, 0.6366], ["Mo", "2i", 0.0357, 0.2082, 0.3599], ["Mo", "2i", 0.1475, 0.8412, 0.0306], ["Mo", "2i", 0.3548, 0.7707, 0.6344], ["Mo", "2i", 0.3833, 0.5623, 0.3619], ["Mo", "2i", 0.4548, 0.1777, 0.9646], ["O", "1a", 0, 0, 0], ["O", "2i", -0.001, 0.328, 0.0046], ["O", "2i", 0.0459, 0.8249, 0.7999], ["O", "2i", 0.0902, 0.4333, 0.7934], ["O", "2i", 0.108, 0.271, 0.5786], ["O", "2i", 0.1242, 0.6008, 0.6], ["O", "2i", 0.1696, 0.4109, 0.3834], ["O", "2i", 0.1629, 0.8914, 0.6116], ["O", "2i", 0.1827, 0.0773, 0.4059], ["O", "2i", 0.2271, 0.8738, 0.1905], ["O", "2i", 0.221, 0.7006, 0.409], ["O", "2i", 0.2981, 0.5181, 0.2049], ["O", "2i", 0.3181, 0.7109, -0.0009], ["O", "2i", 0.35, 0.9971, 0.0067], ["O", "2i", 0.3519, 0.3291, 0.002], ["O", "2i", 0.3762, 0.1437, 0.8044], ["O", "2i", 0.4312, 0.7789, 0.7916], ["O", "2i", 0.464, 0.5917, 0.5853], ["O", "2i", 0.4724, 0.2702, 0.6133], ["O", "2i", 0.4742, 0.9222, 0.5994]], "relaxed_in": "r²SCAN", "starting_structure": "a calculated one from the Materials Project"}, "values": {"sites": {"Li1": {"Vzz_1e21_V_per_m2": 0.098, "asymmetry": 0.57, "Vzz_axis": "at 86° to its shortest bond (to O)", "isotope": "7Li", "quadrupole_coupling_size_MHz": 0.094, "highest_NQR_line_MHz": 0.05}, "Li2": {"Vzz_1e21_V_per_m2": 0.1, "asymmetry": 0.31, "Vzz_axis": "at 84° to its shortest bond (to O)", "isotope": "7Li", "quadrupole_coupling_size_MHz": 0.097, "highest_NQR_line_MHz": 0.049}, "Li3": {"Vzz_1e21_V_per_m2": -0.056, "asymmetry": 0.98, "isotope": "7Li", "quadrupole_coupling_size_MHz": 0.054, "highest_NQR_line_MHz": 0.031}, "Mo1": {"Vzz_1e21_V_per_m2": 9.74, "asymmetry": 0.22, "isotope": "95Mo", "quadrupole_coupling_size_MHz": 5.18, "highest_NQR_line_MHz": 1.54}, "Mo2": {"Vzz_1e21_V_per_m2": 8.53, "asymmetry": 0.57, "isotope": "95Mo", "quadrupole_coupling_size_MHz": 4.54, "highest_NQR_line_MHz": 1.29}, "Mo3": {"Vzz_1e21_V_per_m2": 11.7, "asymmetry": 0.54, "isotope": "95Mo", "quadrupole_coupling_size_MHz": 6.2, "highest_NQR_line_MHz": 1.77}, "Mo4": {"Vzz_1e21_V_per_m2": 7.92, "asymmetry": 0.55, "isotope": "95Mo", "quadrupole_coupling_size_MHz": 4.21, "highest_NQR_line_MHz": 1.2}, "Mo5": {"Vzz_1e21_V_per_m2": -7.56, "asymmetry": 0.76, "isotope": "95Mo", "quadrupole_coupling_size_MHz": 4.02, "highest_NQR_line_MHz": 1.11}, "Mo6": {"Vzz_1e21_V_per_m2": 12.2, "asymmetry": 0.66, "isotope": "95Mo", "quadrupole_coupling_size_MHz": 6.47, "highest_NQR_line_MHz": 1.81}, "O1": {"Vzz_1e21_V_per_m2": 6.16, "asymmetry": 0.35, "isotope": "17O", "quadrupole_coupling_size_MHz": 3.81, "highest_NQR_line_MHz": 1.12}, "O2": {"Vzz_1e21_V_per_m2": 3.68, "asymmetry": 0.6, "isotope": "17O", "quadrupole_coupling_size_MHz": 2.28, "highest_NQR_line_MHz": 0.643}, "O3": {"Vzz_1e21_V_per_m2": 1.75, "asymmetry": 0.9, "isotope": "17O", "quadrupole_coupling_size_MHz": 1.08, "highest_NQR_line_MHz": 0.291}, "O4": {"Vzz_1e21_V_per_m2": 2.1, "asymmetry": 0.45, "isotope": "17O", "quadrupole_coupling_size_MHz": 1.3, "highest_NQR_line_MHz": 0.376}, "O5": {"Vzz_1e21_V_per_m2": 3.32, "asymmetry": 0.75, "isotope": "17O", "quadrupole_coupling_size_MHz": 2.06, "highest_NQR_line_MHz": 0.567}, "O6": {"Vzz_1e21_V_per_m2": 5.03, "asymmetry": 0.5, "isotope": "17O", "quadrupole_coupling_size_MHz": 3.11, "highest_NQR_line_MHz": 0.893}, "O7": {"Vzz_1e21_V_per_m2": -5.53, "asymmetry": 0.88, "isotope": "17O", "quadrupole_coupling_size_MHz": 3.42, "highest_NQR_line_MHz": 0.923}, "O8": {"Vzz_1e21_V_per_m2": -4.32, "asymmetry": 1.0, "isotope": "17O", "quadrupole_coupling_size_MHz": 2.68, "highest_NQR_line_MHz": 0.708}, "O9": {"Vzz_1e21_V_per_m2": 3.03, "asymmetry": 0.8, "isotope": "17O", "quadrupole_coupling_size_MHz": 1.88, "highest_NQR_line_MHz": 0.514}, "O10": {"Vzz_1e21_V_per_m2": -2.61, "asymmetry": 0.81, "isotope": "17O", "quadrupole_coupling_size_MHz": 1.61, "highest_NQR_line_MHz": 0.441}, "O11": {"Vzz_1e21_V_per_m2": -4.13, "asymmetry": 0.6, "isotope": "17O", "quadrupole_coupling_size_MHz": 2.55, "highest_NQR_line_MHz": 0.721}, "O12": {"Vzz_1e21_V_per_m2": 4.82, "asymmetry": 0.29, "isotope": "17O", "quadrupole_coupling_size_MHz": 2.99, "highest_NQR_line_MHz": 0.881}, "O13": {"Vzz_1e21_V_per_m2": 4.13, "asymmetry": 0.5, "isotope": "17O", "quadrupole_coupling_size_MHz": 2.56, "highest_NQR_line_MHz": 0.734}, "O14": {"Vzz_1e21_V_per_m2": 5.56, "asymmetry": 0.51, "isotope": "17O", "quadrupole_coupling_size_MHz": 3.44, "highest_NQR_line_MHz": 0.987}, "O15": {"Vzz_1e21_V_per_m2": 3.17, "asymmetry": 0.38, "isotope": "17O", "quadrupole_coupling_size_MHz": 1.96, "highest_NQR_line_MHz": 0.573}, "O16": {"Vzz_1e21_V_per_m2": -2.32, "asymmetry": 0.3, "isotope": "17O", "quadrupole_coupling_size_MHz": 1.44, "highest_NQR_line_MHz": 0.423}, "O17": {"Vzz_1e21_V_per_m2": 3.15, "asymmetry": 0.36, "isotope": "17O", "quadrupole_coupling_size_MHz": 1.95, "highest_NQR_line_MHz": 0.571}, "O18": {"Vzz_1e21_V_per_m2": 5.83, "asymmetry": 0.29, "isotope": "17O", "quadrupole_coupling_size_MHz": 3.61, "highest_NQR_line_MHz": 1.07}, "O19": {"Vzz_1e21_V_per_m2": 5.12, "asymmetry": 0.34, "isotope": "17O", "quadrupole_coupling_size_MHz": 3.17, "highest_NQR_line_MHz": 0.931}, "O20": {"Vzz_1e21_V_per_m2": 4.36, "asymmetry": 0.33, "isotope": "17O", "quadrupole_coupling_size_MHz": 2.7, "highest_NQR_line_MHz": 0.793}}}, "ground_state": {"method": "r²SCAN", "program": "dft", "energy_above_hull_meV_per_atom": 9, "magnetic_order": "none"}, "notes_on_the_results": {"notes": ["Where the asymmetry is near 1, Vzz's sign and axis say little."]}, "run_times": {"this_property": ["r²SCAN single point with electric field gradients (57 atoms, 72 k-points): 66 s on 16 vCPUs (AMD EPYC)."]}}